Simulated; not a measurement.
{"formula": "Au2PdSn", "space_group": "P4/mmm", "property": "band gap", "method": {"name": "HSE06, without phonons or spin–orbit coupling", "program": "dft", "known_error": "In our tests HSE06 closed several narrow gaps, of up to 0.3 eV, and an optical one of 0.75 eV. A zero can also be false where the real crystal has a lower symmetry."}, "values": {"band_gap_eV": 0.0, "band_gap_with_spin_orbit_eV": null}, "structure": {"cell": {"a": 4.078, "c": 4.289}, "sites": [["Au", "2e", 0, 0.5, 0.5], ["Pd", "1a", 0, 0, 0], ["Sn", "1c", 0.5, 0.5, 0]], "relaxed_in": "r²SCAN", "starting_structure": "a calculated one from the Alexandria database"}, "ground_state": {"method": "r²SCAN", "program": "dft", "energy_above_hull_meV_per_atom": 101, "band_gap_eV": 0.0, "band_gap_with_spin_orbit_eV": 0.0, "magnetic_order": "none"}, "notes_on_the_results": {"notes": ["HSE06 with spin–orbit coupling wasn't run, since so plain a metal would have no gap with it either."]}, "run_times": {"this_property": ["HSE06 single point with band energies (4 atoms, 250 k-points, bands at 7 k-points): 18 s on 16 vCPUs (Intel Xeon)."]}}